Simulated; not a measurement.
{"formula": "Li2CoCl4", "space_group": "P2/m", "property": "infrared spectrum", "method": {"name": "r²SCAN+U (U = 2.3 eV on Co), from the harmonic vibrations at Γ and the Born charges, with those charges from Berry phases, and with the electronic permittivity in HSE06", "program": "dft", "known_error": "In our tests of r²SCAN on 200 measured infrared and Raman lines of 41 crystals, half of the frequencies were within 1.6% and nine in ten within 7%, soft ones worst, but no intensity was compared with a measurement; none of those tests was on a magnet."}, "notes": ["By symmetry, the optical modes are 4Ag + 2Bg, seen in Raman spectra alone; and 4Au + 8Bu, seen in infrared spectra alone.", "Only a few kinds of bond are examined in naming a mode's motion, so it may also stretch others.", "The lines are at their harmonic, transverse frequencies. Stability away from Γ wasn't calculated. Intensities are areas, averaged over directions and for a mole of the formula as it's written. A relative one has the largest as 100, and is null where symmetry forbids the line. Brackets give the direction of the field that is absorbed. Only the main shares of the kinetic energy are given.", "The remaining notes are on the crystal's structure and ground state.", "In our tests on five chlorides and bromides, the gap in r²SCAN with a U was up to 1.5 eV too narrow.", "r²SCAN+U can choose the wrong magnetic order, or give one to a crystal that really has none.", "With a U, an order of the d orbitals can distort a crystal far more than it really does."], "caution": "Some of these results are doubtful; see the notes after them.", "values": {"infrared_active_lines": 12, "strongest_line_cm-1": 201, "its_intensity_km_per_mol": 553, "total_intensity_km_per_mol": 1787, "highest_polar_longitudinal_frequency_cm-1": 364, "lines": [{"frequency_cm-1": 104, "symmetry": "Bu (⊥ b)", "relative_intensity": 0, "raman_active": false, "kinetic_energy": "Cl 45%, Co 28%, Li 26%"}, {"frequency_cm-1": 116, "symmetry": "Ag", "relative_intensity": null, "raman_active": true, "kinetic_energy": "Cl 100%"}, {"frequency_cm-1": 123, "symmetry": "Bg", "relative_intensity": null, "raman_active": true, "kinetic_energy": "Cl 100%"}, {"frequency_cm-1": 126, "symmetry": "Au (∥ b)", "relative_intensity": 0, "raman_active": false, "kinetic_energy": "Cl 57%, Co 28%, Li 16%"}, {"frequency_cm-1": 141, "symmetry": "Bg", "relative_intensity": null, "raman_active": true, "kinetic_energy": "Cl 100%", "motion": "stretches Co–Cl"}, {"frequency_cm-1": 160, "symmetry": "Bu (⊥ b)", "relative_intensity": 2, "raman_active": false, "kinetic_energy": "Co 46%, Cl 29%, Li 25%"}, {"frequency_cm-1": 164, "symmetry": "Ag", "relative_intensity": null, "raman_active": true, "kinetic_energy": "Cl 100%", "motion": "stretches Co–Cl"}, {"frequency_cm-1": 188, "symmetry": "Bu (⊥ b)", "relative_intensity": 15, "raman_active": false, "kinetic_energy": "Li 48%, Cl 46%", "motion": "stretches Li–Cl"}, {"frequency_cm-1": 201, "symmetry": "Bu (⊥ b)", "relative_intensity": 100, "raman_active": false, "kinetic_energy": "Li 76%, Cl 19%", "motion": "stretches Li–Cl"}, {"frequency_cm-1": 203, "symmetry": "Au (∥ b)", "relative_intensity": 82, "raman_active": false, "kinetic_energy": "Li 70%, Cl 18%", "motion": "stretches Li–Cl"}, {"frequency_cm-1": 205, "symmetry": "Au (∥ b)", "relative_intensity": 31, "raman_active": false, "kinetic_energy": "Li 81%", "motion": "stretches Li–Cl"}, {"frequency_cm-1": 213, "symmetry": "Ag", "relative_intensity": null, "raman_active": true, "kinetic_energy": "Cl 100%"}, {"frequency_cm-1": 213, "symmetry": "Au (∥ b)", "relative_intensity": 0, "raman_active": false, "kinetic_energy": "Cl 49%, Li 27%, Co 25%", "motion": "stretches Co–Cl and Li–Cl"}, {"frequency_cm-1": 214, "symmetry": "Bu (⊥ b)", "relative_intensity": 90, "raman_active": false, "kinetic_energy": "Li 52%, Cl 28%, Co 20%", "motion": "stretches Li–Cl"}, {"frequency_cm-1": 227, "symmetry": "Bu (⊥ b)", "relative_intensity": 0, "raman_active": false, "kinetic_energy": "Cl 85%", "motion": "stretches Co–Cl"}, {"frequency_cm-1": 245, "symmetry": "Ag", "relative_intensity": null, "raman_active": true, "kinetic_energy": "Cl 100%", "motion": "stretches Co–Cl"}, {"frequency_cm-1": 302, "symmetry": "Bu (⊥ b)", "relative_intensity": 0, "raman_active": false, "kinetic_energy": "Li 65%, Co 23%", "motion": "stretches Li–Cl"}, {"frequency_cm-1": 355, "symmetry": "Bu (⊥ b)", "relative_intensity": 2, "raman_active": false, "kinetic_energy": "Li 88%", "motion": "stretches Li–Cl"}]}, "structure": {"cell": {"a": 6.261, "b": 3.597, "c": 6.296, "beta": 109.55}, "sites": [["Li", "1a", 0, 0, 0], ["Li", "1g", 0.5, 0, 0.5], ["Co", "1e", 0.5, 0.5, 0], ["Cl", "2m", 0.2692, 0, 0.7669], ["Cl", "2n", 0.2608, 0.5, 0.2391]], "relaxed_in": "r²SCAN+U (U = 2.3 eV on Co)", "starting_structure": "a calculated one from the Materials Project"}, "ground_state": {"method": "r²SCAN+U", "program": "dft", "energy_above_hull_meV_per_atom": 0, "magnetic_order": "antiferromagnetic"}, "notes_on_the_results": {"notes": ["Those differ slightly, which adds to the error of any difference between the runs, and can by itself fail a check.", "The field's k-mesh was a little too coarse. So HSE06's response is corrected by half of the change that PBEsol+U shows from that mesh to a converged one, since HSE06's electronic permittivity changed by about that share in our tests. Uncorrected, the mean electronic permittivity is 2.98. In our tests HSE06's electronic permittivity was 5% below the measured one in MnO, and 7 to 25% below PBEsol+U's in four oxides.", "The second strongest line, at 214 cm⁻¹, is 90% as strong as the strongest, so a small error could make them change places.", "The Born charges, as means over directions and each element's atoms, are 1.17 for Li, 1.94 for Co and −1.07 for Cl. A line's dipole needn't follow from the mean Born charges, since their principal values run from 0.86 to 1.48 for Li and from 1.52 to 2.36 for Co.", "The remaining notes are on the crystal's structure and ground state.", "The crystal's structure is within 0.1 Å of space group Cmmm.", "The crystal's relaxation began in space group Cmmm with 7 atoms in the primitive cell, and didn't keep that symmetry."]}, "run_times": {"this_property": ["r²SCAN+U finite-difference Γ-point phonons with their ground state (14 atoms, 40 k-points, spin-polarised): 2.6 min on 16 vCPUs (AMD EPYC).", "r²SCAN+U single point with Berry-phase polarisation, 15 runs (14 atoms, 84 k-points, spin-polarised): 7 to 22 s each on 16 vCPUs (AMD EPYC), summing to 4.4 min.", "HSE06 single point (14 atoms, 8 k-points, spin-polarised): 74 s on 16 vCPUs (AMD EPYC).", "HSE06 DFPT permittivity and Born charges with their ground state (14 atoms, 8 k-points, spin-polarised): 10 min on 16 vCPUs (AMD EPYC).", "PBEsol+U single point, 4 runs (14 atoms, spin-polarised): from 10 s to 15 s (both of those: 40 k-points) on 4 vCPUs (AMD EPYC), summing to 45 s.", "PBEsol+U single point (14 atoms, 144 k-points, spin-polarised): 10 s on 16 vCPUs (AMD EPYC).", "PBEsol+U search for the lowest filling of the orbitals, 2 runs (14 atoms, 8 k-points, spin-polarised, light settings): 5 to 31 s each on 4 vCPUs (AMD EPYC).", "PBEsol+U single point with band energies, 2 runs (14 atoms, 144 k-points, spin-polarised): 11 s (bands at 26 k-points) and 16 s (bands at 82 k-points) on 16 vCPUs (AMD EPYC).", "PBEsol+U DFPT permittivity and Born charges with their ground state (14 atoms, 8 k-points, spin-polarised): 74 s on 4 vCPUs (AMD EPYC).", "PBEsol+U DFPT permittivity and Born charges with their ground state (14 atoms, 60 k-points, further k-points of its own for the field's response, spin-polarised): 58 s on 16 vCPUs (AMD EPYC).", "Together these used 5.5 vCPU-hours."]}}